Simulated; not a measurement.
{"formula": "ZrMo2", "space_group": "Fd-3m", "property": "relaxed structure and formation energy", "method": {"name": "r²SCAN", "program": "dft", "known_error": "On alloys and other crystals with few anions or none in our tests, it missed measured formation enthalpies by 0.05 eV per atom and volumes by 1.5% on average."}, "notes": ["A learned potential took the relaxation's first steps, and DFT finished it. No distortion of lower symmetry was looked for, except any that an order of spins or orbitals brings, so the crystal may be unstable against one.", "The hull is built from a list of measured and predicted phases of these elements, in the same method. Most of those were relaxed by a learned potential and then loosely by DFT, which in a few left the potential's cell as it was.", "In our tests the cohesive energies of 22 transition metals missed by 0.4 eV per atom on average, and a compound carries its elements' errors in proportion.", "The states at the Fermi level are averaged over about 0.1 eV.", "The formation energy is relative to ω-Zr (lower in r²SCAN than its usual form) and bcc Mo."], "caution": "Some of these results are doubtful; see the notes after them.", "structure": {"origin_choice": 2, "cell": {"a": 7.597}, "sites": [["Zr", "8a", 0.125, 0.125, 0.125], ["Mo", "16d", 0.5, 0.5, 0.5]], "relaxed_in": "r²SCAN", "before_relaxation": {"source": "a measured one from the Crystallography Open Database", "space_group": "Fd-3m", "origin_choice": 2, "cell": {"a": 7.587}, "sites": [["Zr", "8a", 0.125, 0.125, 0.125], ["Mo", "16d", 0.5, 0.5, 0.5]]}}, "values": {"formation_energy_eV_per_atom": -0.13, "energy_above_hull_meV_per_atom": 0, "cohesive_energy_eV_per_atom": 5.78, "band_gap_eV": 0.0, "states_at_fermi_level_per_eV_per_atom": 0.5, "unenhanced_sommerfeld_coefficient_mJ_per_K2_per_mol_of_atoms": 1.18, "density_g_per_cm3": 8.58, "volume_Å3_per_atom": 18.27, "magnetic_order": "none", "dimensions_of_bonding": 3, "is_polar": false, "nearest_neighbours_Å": {"Mo–Mo": 2.69, "Zr–Mo": 3.15}, "neighbours": {"Zr": "12 Mo at 3.15 Å and 4 Zr at 3.29 Å", "Mo": "6 Mo at 2.69 Å and 6 Zr at 3.15 Å [icosahedron]"}, "lowest_mixture_of_other_formulas": [{"formula": "ZrMo5", "space_group": "C2/m", "share_of_atoms": 0.588, "formation_energy_eV_per_atom": -0.012, "structure_is_from": "Alexandria"}, {"formula": "Zr4Mo3", "space_group": "P6/mmm", "share_of_atoms": 0.412, "formation_energy_eV_per_atom": -0.04, "structure_is_from": "Alexandria"}], "energy_above_that_mixture_meV_per_atom": -106}, "measured": ["Measured at an unlisted temperature: a = 7.587 Å (Rapp, Journal of the Less-Common Metals 21, 27, 1970; COD 1522745). The relaxed volume is 0.4% larger.", "The measured bulk modulus is 200.4 GPa, from the speeds of sound, on a polycrystal (Jacob et al., Inorganics, 2023).", "The measured isotropic shear modulus is 66.1 GPa, from the speeds of sound, on a polycrystal (Jacob et al., Inorganics, 2023).", "The measured longitudinal speed of sound is 5.73 km/s, on a polycrystal (Jacob et al., Inorganics, 2023).", "The measured transverse speed of sound is 2.76 km/s, on a polycrystal (Jacob et al., Inorganics, 2023).", "Measured: band gap 0 eV (Laves, a metal, no gap).", "Measured: density 8605 kg/m³ (C15 Laves, polycrystal, theoretical density from lattice constant, XRD).", "Measured: density 8605 kg/m³, or 8.605 g/cm³ (C15 Laves, polycrystal, theoretical density from lattice constant, XRD).", "Measured: density 8605 kg/m³ (C15 Laves, polycrystal, X-ray density).", "Measured: formation enthalpy -17.4 kJ/mol (powder, high-temperature direct synthesis calorimetry).", "Measured: formation enthalpy -17.4 kJ/mol, or -0.06011 eV/atom (powder, high-temperature direct synthesis calorimetry).", "Measured: volume 18.20 Å³/atom (diffraction).", "Measured: volume 18.15 Å³/atom (diffraction)."], "notes_on_the_results": {"notes": ["Learned potentials relaxed some other structures of this formula and put them higher, and DFT didn't calculate them, so one may still be lower. The nearest is in space group P6_3/mmc, and is estimated to lie about 10 meV per atom higher.", "The relaxed crystal is itself among the listed phases, one from the Materials Project, and the Materials Project or the COD lists a sample in its space group.", "No lower state came from starting with parallel spins."]}, "run_times": {"relaxation_and_ground_state": ["r²SCAN single point, 5 runs (6 atoms): from 3 s to 24 s (both of those: 7×7×7 k-mesh, spin-polarised, light settings) on 4 vCPUs, summing to 48 s.", "r²SCAN relaxation (6 atoms, 7×7×7 k-mesh, 4 steps): 15 s on 4 vCPUs (Intel Xeon 6975P-C).", "r²SCAN single point with band energies (6 atoms, 432 k-points, bands at 72 k-points): 11 s on 4 vCPUs (Intel Xeon Platinum 8259CL).", "Together these used 4.9 vCPU-minutes."]}}